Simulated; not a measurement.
{"material": "amorphous SiO₂/largely crystalline HfO₂ with an oxide layer of 50% Ce and 50% Ga", "family": "dipole layers between amorphous silica and largely crystalline hafnia", "design": {"dopant": "Ce", "codopant": "Ga", "share": 50}, "added_cations_1e14_per_cm2": {"Ce": 3.63, "Ga": 3.63}, "method": "Learned potentials made this structure. NEP89 quenched the two films, and PET-MAD relaxed them, and then, with every mass set to 25 u, melted the middle of the stack at 5000 K, held it at 3200 K for 4.5 ps, cooled it to 1400 K in 9 ps and then to 100 K, and relaxed it. r²SCAN at 500 eV (PAW, Γ point, dipole correction) then relaxed it for up to 12 steps, towards 0.12 eV/Å. Atoms tagged 0 stayed where the potentials put them, and those tagged 2 moved as one body. The undoped stacks' and crystalline oxides' values were calculated beforehand in the DFT code, with the same PAW files. A threshold shift is the vacuum step of a blank, which is the same stack with a layer of HfO₂, less this stack's.", "check_against_measurements": "This method missed its check: for six elements, differences between mean shifts were 0.32 V off, where 0.25 was allowed and predicting no change gives 0.44. That supports a large change's direction, and not its size. The other quantities are unchecked. No measured shift was compared for Ce. No measured shift was compared for Ga.", "limits": "There is no silicon channel, gate metal or fixed charge, and the layer was put at the interface by hand. The potentials have no explicit long-range electrostatics. PET-MAD's energies favour large dipoles more than r²SCAN's do, so it probably exaggerates differences between layers. The slab's free faces can set its gap. The melt's height is fixed by an assumed volume for each oxide, which the added thickness mostly repeats.", "note": "This is one small glass. Its step scatters from glass to glass by 0.6 to 1.2 V, depending on the layer, so only the mean of many is a prediction. A state's shares are as the DFT code divides it among the atoms, and another division would give other shares.", "zero_of_the_shifts": "The blank only adds HfO₂ to HfO₂, which should shift nothing, yet its vacuum step lies 0.26 ± 0.05 V from that of the stack with no layer, for an unknown cause. So the zero of these shifts is unsure by about that much, and those from the blank were mostly more negative than the measured ones. This layer's mean shift is negative from the blank and positive from the stack with no layer, so the calculation doesn't show which way it moves a threshold.", "threshold_shift_of_all_cells_V": {"mean": -0.253, "standard_error": 0.059, "cells": 126, "mean_from_the_stack_with_no_layer": 0.024}, "r2SCAN": {"vacuum_step_hafnia_less_silica_eV": -2.013, "slab_gap_eV": 1.282, "highest_filled_state_shares": {"O": 0.95, "Si": 0.03, "Hf": 0.0, "Ga": 0.02, "Ce": 0.0}, "lowest_empty_state_shares": {"O": 0.03, "Si": 0.0, "Hf": 0.0, "Ga": 0.0, "Ce": 0.96}, "threshold_shift_V": 0.674, "largest_force_left_eV_per_angstrom": 0.243, "dopants": {"Ce": {"effective_coordination_number": 4.56, "oxygen_bond_angstrom": 2.19, "share_of_its_oxygens_on_Si": 0.2, "share_of_its_oxygens_on_Hf": 0.73}, "Ga": {"effective_coordination_number": 3.98, "oxygen_bond_angstrom": 1.861, "share_of_its_oxygens_on_Si": 0.5, "share_of_its_oxygens_on_Hf": 0.43}}, "Si_O_Si_bridges": 43, "oxygens_on_one_Si": 10, "O_O_bonds": 0}, "structure_from_the_learned_potentials": {"cell_angstrom": [10.5, 10.5, 29.0], "elements": "O Si O O O O Si O O O Si O O O Si O O Si O Si O Si O O O Si O Si Si O Si Si O O O O Si O O O O O Si O O O O O Si Si Si Si O O O O O O O O Si O O Si Si Si O O Si O Si O Hf O O O Hf Hf Hf O O O Hf Hf O O O Hf Hf O O Hf O O O O Hf O O Hf Hf Hf O O O O O O Hf O Hf O O O O O Hf O Hf Hf O Hf O Hf O O O O O O Hf O Hf O O O O O Hf Hf O O O O O Ga O Ga O O Ga O O O O Ce O O Ce O O Ga Ce Ce O O", "tags": "1010111101100101101110101000101111011100001000010010101001000001011011002222222111221221121211111221122211222111212121212121212122112212121112111111111111111111111111", "positions_angstrom": [[8.075, 2.476, 13.549], [9.276, 6.598, 8.73], [1.486, 9.568, 10.309], [2.996, 5.014, 5.013], [8.061, 1.726, 11.045], [9.827, 7.824, 12.018], [1.07, 4.473, 14.369], [10.489, 10.354, 12.262], [1.563, 6.036, 6.744], [8.868, 6.14, 10.212], [0.258, 0.069, 10.671], [9.256, 2.443, 7.298], [2.486, 1.594, 8.738], [8.096, 9.539, 13.079], [8.118, 1.306, 7.187], [9.376, 10.318, 9.812], [2.816, 5.64, 11.323], [5.619, 5.34, 8.284], [3.73, 7.932, 10.643], [3.119, 9.408, 10.338], [6.382, 0.903, 18.372], [3.418, 9.474, 7.267], [3.967, 3.773, 12.882], [8.483, 7.932, 8.212], [5.845, 1.38, 12.433], [4.455, 5.193, 5.716], [5.246, 6.572, 5.354], [1.819, 4.564, 6.081], [6.925, 9.056, 12.015], [4.248, 5.209, 7.374], [4.717, 0.244, 12.608], [1.509, 2.58, 9.576], [1.356, 3.906, 12.876], [2.348, 3.985, 15.334], [0.328, 7.123, 8.677], [7.279, 7.53, 11.677], [9.681, 9.148, 12.939], [2.491, 3.289, 10.611], [0.644, 3.569, 8.585], [4.739, 2.2, 7.43], [10.146, 8.079, 6.303], [4.772, 8.794, 6.692], [8.678, 6.687, 11.726], [6.522, 4.073, 7.765], [7.016, 1.912, 6.153], [3.622, 9.763, 8.87], [6.17, 6.789, 7.812], [6.932, 9.906, 10.61], [5.922, 2.996, 6.674], [5.887, 7.631, 6.439], [7.906, 0.55, 9.976], [8.675, 8.676, 6.786], [3.7, 0.02, 11.368], [8.685, 10.321, 6.835], [0.541, 1.629, 10.432], [0.257, 4.085, 5.978], [2.465, 3.141, 6.602], [8.74, 5.589, 12.865], [2.119, 8.528, 7.12], [7.323, 1.287, 8.601], [10.026, 3.853, 7.431], [3.101, 0.407, 6.534], [5.366, 3.873, 5.414], [4.206, 6.416, 11.004], [0.922, 7.451, 7.183], [7.148, 2.349, 12.23], [6.665, 3.816, 11.796], [9.201, 5.213, 7.831], [2.691, 4.149, 11.965], [5.08, 5.617, 9.805], [3.167, 1.871, 7.282], [7.318, 8.254, 5.949], [9.586, 2.566, 22.457], [8.232, 9.57, 23.918], [2.981, 6.066, 23.928], [8.231, 6.066, 23.919], [9.599, 6.065, 22.45], [6.93, 4.313, 23.556], [9.599, 9.567, 22.449], [6.76, 6.023, 19.992], [6.658, 4.648, 14.557], [6.422, 4.415, 17.975], [1.684, 7.816, 23.557], [6.936, 7.816, 23.549], [3.836, 4.401, 18.389], [8.173, 0.83, 21.967], [5.782, 2.568, 23.985], [8.03, 4.303, 19.814], [7.792, 7.826, 19.904], [2.923, 4.308, 21.976], [9.275, 6.055, 20.252], [1.677, 0.818, 23.564], [6.734, 2.718, 19.995], [4.031, 9.604, 20.27], [1.795, 6.469, 16.881], [6.757, 9.576, 20.037], [5.255, 9.71, 18.586], [0.529, 2.566, 23.987], [5.452, 4.314, 22.172], [5.23, 2.588, 18.605], [2.484, 4.281, 19.908], [4.347, 6.066, 22.455], [0.203, 4.314, 22.174], [5.791, 6.071, 23.977], [9.08, 0.636, 18.175], [9.237, 2.546, 20.24], [2.935, 7.818, 21.973], [5.451, 0.82, 22.173], [4.335, 2.568, 22.464], [1.425, 1.64, 16.216], [2.558, 0.842, 19.896], [4.099, 6.113, 20.328], [5.792, 9.565, 23.979], [8.997, 7.994, 18.341], [5.462, 7.818, 22.161], [1.481, 2.584, 20.018], [6.93, 0.819, 23.556], [3.828, 0.974, 18.327], [4.346, 9.568, 22.457], [4.632, 7.957, 15.978], [2.973, 2.569, 23.945], [2.753, 7.778, 19.903], [8.174, 4.307, 21.968], [5.264, 6.096, 18.638], [0.54, 6.07, 23.981], [0.483, 8.65, 17.027], [2.98, 9.569, 23.929], [4.019, 2.602, 20.307], [0.203, 0.82, 22.174], [2.922, 0.83, 21.978], [1.197, 7.71, 15.32], [1.491, 9.308, 19.938], [1.678, 4.313, 23.564], [8.223, 2.568, 23.936], [6.356, 7.842, 18.145], [0.214, 7.817, 22.164], [5.069, 6.356, 12.366], [8.186, 7.818, 21.963], [7.884, 0.897, 19.838], [10.411, 9.624, 18.648], [9.257, 9.604, 20.365], [0.539, 9.564, 23.98], [4.93, 2.799, 16.492], [10.151, 8.833, 14.461], [3.892, 7.804, 18.209], [8.549, 4.169, 13.967], [3.02, 8.313, 14.969], [5.558, 4.704, 12.9], [5.524, 9.323, 12.773], [1.154, 0.683, 18.462], [2.818, 4.941, 16.794], [1.117, 6.088, 14.267], [9.18, 4.278, 18.152], [10.123, 3.984, 14.964], [9.375, 6.58, 16.101], [3.33, 1.336, 15.775], [3.832, 0.587, 13.92], [4.634, 5.837, 16.47], [10.418, 6.114, 18.083], [6.481, 7.772, 15.254], [4.869, 9.801, 16.585], [5.843, 4.362, 16.121], [8.307, 8.231, 15.987], [0.086, 2.453, 17.902], [1.359, 4.22, 18.032], [1.548, 6.165, 19.796]]}, "structure_after_r2SCAN": {"cell_angstrom": [10.5, 10.5, 29.0], "elements": "O Si O O O O Si O O O Si O O O Si O O Si O Si O Si O O O Si O Si Si O Si Si O O O O Si O O O O O Si O O O O O Si Si Si Si O O O O O O O O Si O O Si Si Si O O Si O Si O Hf O O O Hf Hf Hf O O O Hf Hf O O O Hf Hf O O Hf O O O O Hf O O Hf Hf Hf O O O O O O Hf O Hf O O O O O Hf O Hf Hf O Hf O Hf O O O O O O Hf O Hf O O O O O Hf Hf O O O O O Ga O Ga O O Ga O O O O Ce O O Ce O O Ga Ce Ce O O", "tags": "1010111101100101101110101000101111011100001000010010101001000001011011002222222111221221121211111221122211222111212121212121212122112212121112111111111111111111111111", "positions_angstrom": [[7.817, 2.537, 13.593], [9.276, 6.598, 8.73], [1.335, 9.501, 10.181], [2.996, 5.014, 5.013], [7.88, 1.668, 11.099], [9.602, 7.92, 12.069], [0.715, 4.872, 14.311], [10.392, 10.408, 12.168], [1.563, 6.036, 6.744], [8.802, 6.204, 10.208], [0.097, -0.018, 10.551], [9.256, 2.443, 7.298], [2.486, 1.594, 8.738], [7.853, 9.71, 12.904], [8.118, 1.306, 7.187], [9.14, 10.156, 9.881], [2.71, 5.485, 11.165], [5.619, 5.34, 8.284], [3.525, 7.862, 10.577], [2.969, 9.36, 10.265], [6.041, 1.511, 18.178], [3.418, 9.474, 7.267], [3.646, 3.742, 13.044], [8.483, 7.932, 8.212], [5.624, 1.372, 12.421], [4.455, 5.193, 5.716], [5.246, 6.572, 5.354], [1.819, 4.564, 6.081], [6.681, 9.089, 11.921], [4.248, 5.209, 7.374], [4.48, 0.24, 12.554], [1.413, 2.498, 9.545], [1.064, 4.174, 12.891], [1.983, 4.436, 15.305], [0.328, 7.123, 8.677], [7.078, 7.556, 11.655], [9.439, 9.318, 12.857], [2.195, 3.047, 10.834], [0.644, 3.569, 8.585], [4.739, 2.2, 7.43], [10.146, 8.079, 6.303], [4.772, 8.794, 6.692], [8.507, 6.76, 11.694], [6.522, 4.073, 7.765], [7.016, 1.912, 6.153], [3.622, 9.763, 8.87], [6.17, 6.789, 7.812], [6.641, 9.923, 10.514], [5.922, 2.996, 6.674], [5.887, 7.631, 6.439], [7.738, 0.514, 9.984], [8.675, 8.676, 6.786], [3.47, -0.022, 11.328], [8.685, 10.321, 6.835], [0.303, 1.502, 10.115], [0.257, 4.085, 5.978], [2.465, 3.141, 6.602], [8.577, 5.6, 12.77], [2.119, 8.528, 7.12], [7.323, 1.287, 8.601], [10.026, 3.853, 7.431], [3.101, 0.407, 6.534], [5.366, 3.873, 5.414], [4.061, 6.365, 10.916], [0.922, 7.451, 7.183], [6.936, 2.324, 12.236], [6.404, 3.778, 11.794], [9.201, 5.213, 7.831], [2.429, 4.129, 11.993], [5.033, 5.61, 9.793], [3.167, 1.871, 7.282], [7.318, 8.254, 5.949], [9.173, 3.185, 22.288], [7.818, 10.188, 23.749], [2.567, 6.684, 23.758], [7.817, 6.684, 23.75], [9.186, 6.683, 22.281], [6.516, 4.932, 23.387], [9.185, 10.186, 22.28], [6.402, 6.614, 19.86], [6.398, 4.828, 14.475], [6.084, 4.996, 17.854], [1.271, 8.434, 23.388], [6.522, 8.435, 23.38], [3.472, 4.983, 18.299], [7.759, 1.448, 21.798], [5.368, 3.187, 23.816], [7.644, 4.84, 19.648], [7.414, 8.44, 19.722], [2.509, 4.927, 21.807], [8.904, 6.639, 20.055], [1.263, 1.436, 23.395], [6.312, 3.304, 19.83], [3.653, 10.166, 20.106], [1.455, 6.929, 16.813], [6.391, 10.189, 19.847], [4.892, 10.336, 18.411], [0.115, 3.185, 23.818], [5.038, 4.932, 22.003], [4.825, 3.135, 18.445], [2.043, 4.768, 19.791], [3.933, 6.685, 22.286], [-0.21, 4.932, 22.005], [5.378, 6.69, 23.808], [8.722, 1.287, 17.912], [8.789, 3.15, 20.156], [2.522, 8.437, 21.804], [5.037, 1.439, 22.004], [3.921, 3.186, 22.295], [1.101, 1.968, 15.706], [2.138, 1.459, 19.715], [3.742, 6.804, 20.172], [5.379, 10.183, 23.81], [8.668, 8.624, 18.179], [5.048, 8.436, 21.992], [1.085, 3.131, 20.104], [6.516, 1.438, 23.387], [3.481, 1.518, 18.176], [3.933, 10.186, 22.288], [4.327, 8.481, 15.863], [2.559, 3.188, 23.776], [2.394, 8.394, 19.718], [7.76, 4.926, 21.799], [4.915, 6.684, 18.528], [0.126, 6.688, 23.812], [0.241, 9.192, 16.938], [2.567, 10.188, 23.76], [3.615, 3.199, 20.132], [-0.211, 1.439, 22.004], [2.508, 1.448, 21.809], [0.878, 8.118, 15.276], [1.136, 9.981, 19.713], [1.264, 4.932, 23.394], [7.81, 3.187, 23.767], [6.026, 8.397, 18.009], [-0.2, 8.435, 21.995], [4.819, 6.324, 12.338], [7.773, 8.437, 21.794], [7.546, 1.518, 19.647], [10.082, 10.304, 18.436], [8.904, 10.262, 20.155], [0.125, 10.182, 23.811], [4.531, 3.401, 16.337], [9.816, 9.195, 14.422], [3.547, 8.385, 18.004], [8.223, 4.278, 13.901], [2.698, 8.639, 14.839], [5.292, 4.684, 12.877], [5.292, 9.322, 12.727], [0.758, 1.452, 18.202], [2.508, 5.445, 16.73], [0.698, 6.464, 14.205], [8.83, 4.765, 17.979], [9.818, 4.236, 14.968], [9.076, 7.093, 16.066], [3.014, 2.127, 15.218], [3.586, 0.67, 13.825], [4.301, 6.354, 16.324], [10.048, 6.634, 18.038], [6.216, 8.102, 15.196], [4.699, 10.305, 16.393], [5.537, 4.932, 16.044], [7.959, 8.755, 15.924], [-0.329, 3.019, 17.166], [0.975, 4.625, 17.888], [1.188, 6.744, 19.631]]}, "run_times": ["melt and quench of 2 cells with the learned potential PET-MAD, 64 runs (166 atoms): 2,570 to 5,156 s each on 4 vCPUs (AMD EPYC, Intel Xeon).", "r²SCAN relaxation, 128 runs (166 atoms): 388 to 4,850 s each on 16 vCPUs (AMD EPYC, Intel Xeon).", "HSE06 single point, 4 runs (166 atoms): 879 to 1,239 s each on 16 vCPUs (AMD EPYC, Intel Xeon)."]}